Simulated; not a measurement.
{"title": "A matched pair for the selective deposition of SiO₂: SiH(NMe₂)₃, with no inhibitor, on W(110) and on SiO₂", "precursor": "SiH(NMe₂)₃ [tris(dimethylamino)silane]", "series": ["Selective deposition: SiH(NMe₂)₃ [tris(dimethylamino)silane], with no inhibitor, on two surfaces. The first is each member in turn, and the second is amorphous SiO₂ with 4.1 OH per nm²", "Selective deposition: each precursor, with no inhibitor, on two surfaces. The first is bare W(110), and the second is amorphous SiO₂ with 4.1 OH per nm²"], "method": "Plane-wave PAW DFT, on periodic slabs. Learned potentials quenched any glass and proposed the poses and paths, and r²SCAN+rVV10 refined the lowest, so it gives the structures, bond lengths and charges. The other functionals' energies are single points on those structures, with hybrids only where the slab has a gap. A lower pose or path may exist, and only a few sorts of first reaction were searched.", "known_errors": "Such calculations failed our test of whether they predict a measured selectivity. A kinetic rule, which we fixed beforehand, turned their energies into a call of growth on one surface, on the other, or with no selectivity. It was right for 22 of 50 published cases (44%), where always saying “no selectivity” is right for 25. Of the 25 selective cases it got 6 and had 3 backwards, and it called 9 of the other 25 selective. Where all the functionals agreed it was right for 19 of 38. On 24 further cases it got 11, as does that same guess. This tests the slabs, the energies and that rule together, and says nothing of any one energy's accuracy. The simpler comparisons of rates that are given here weren't tested themselves, and neither they nor the methods' agreement should be read as a forecast of whether or where a film grows. Each surface is one small, ideal patch, which is taken to stay as it is. A rate is that of the most reactive site that was found, however scarce, so a face with few such sites can seem as reactive as one with many. Steps, grain boundaries, dirt, later reactions, the precursor's decomposition in the gas and the growth of nuclei are left out, so a ratio of first steps' rates isn't a film's selectivity. This method's transition states missed our check against measurements: r²SCAN+rVV10 put 18 of 19, mostly of small molecules on silicon and metals, lower against the gas than experiments do, and was off by 0.38 eV on average (76% of their mean size, or 3.7 decades in a rate at 250 °C), and rev-vdW-DF2 by 0.30 eV (59%). A second check judged r²SCAN+rVV10's mean errors by pass marks that we fixed beforehand. Its measurements are mostly of small molecules, and its desorptions mostly of weakly bound ones, near 200 K. The 55 free-energy barriers to desorption from metals were 22% off, mostly too high, which passes, but is no better than guessing one value for all (rev-vdW-DF2 was 30% off, mostly too low, and misses). Without Au and Ag r²SCAN+rVV10's error is 32%, which would miss. The 31 on bare oxides and graphite were 18% off, which passes (rev-vdW-DF2 was 29% off, and misses). The 20 prefactors of desorption were 1.5 decades off, mostly too high, which only just passes, but is no better than guessing one value for all. The 16 free-energy barriers to a first reaction on metals were 26% off, mostly too low, which misses (rev-vdW-DF2 was 26% off, mostly too low, and misses). The 14 free-energy barriers to a layer's decomposition on metals were 51% off, mostly too high, which misses, and is no better than guessing one value for all (rev-vdW-DF2 was 50% off, and misses). The worst was four times too high, in a perfect layer that left its fragments no free site, and 3 more layers gave no value. The 10 chances that a precursor reacts at a collision were 4.2 decades off, too high in 8, which misses, and is no better than guessing one value for all (rev-vdW-DF2 was 4.0 decades off, too high in 8, and misses). About half of those references are our estimates from the dose that saturates a face, whereas the calculation is for its best site. The 12 chances that H₂ or CH₄ reacts at a collision with a metal were 1.6 decades off, too high in 12, which passes (rev-vdW-DF2 was 1.0 decades off, too high in 10, and passes). The 43 full layers' densities were 27% off, which misses. On metals the outcome was right for 42 of 43 molecules that react on heating, and 18 of 27 that leave whole, which misses. Another 5 of its slowest cases hadn't ended. No rate was checked for a precursor of Mo, Ru or Hf, on a native oxide, or for any precursor on a layer. The SiO₂ slab isn't in its lowest form. The values here count from the slab as it was prepared, unless they say otherwise.", "definitions": "Energies are electronic ones, in eV, with no zero-point term. A binding energy, a top and a reaction energy count from the surface and the molecule apart, and are negative where they lie lower. A reaction's top is its highest saddle, or what stands in for one, and its products may lie higher still. Its barrier is that top above the whole molecule's bound state, as it's given. No barrier was searched between that state and the gas or a path's start, so the desorption barrier is taken as the binding's size. A reaction's values are those of the site where its path was followed, and its product may lie lower at another. A table of the fastest reaction's rates takes each method's own fastest at each temperature. A star marks what is bound to the surface, and ·H a molecule or ligand that has taken up a hydrogen.", "rates": {"about": "Rates are by transition-state theory, from each named method's energies on r²SCAN+rVV10's structures, with a value for each temperature. The spread is the range of the methods' logarithms. rev-vdW-DF2 and optB88-vdW are close kin, so their agreement shows little. Gases are ideal, with their translation, rigid rotation, symmetry number and spin. Calculated vibrations are r²SCAN+rVV10's harmonic ones, of the whole molecule and of the surface's light atoms that it engages. A small imaginary one counts as real, and any under 50 cm⁻¹ is raised to that. Estimated vibrations come from a rule of ours, which turns a gas's rigid motions into soft vibrations and is fitted to calculated ones, so their prefactors are only typical ones. On 919 calculated states, most of them outside that fit, it misses the free energy's thermal part by 12% on average (about 13-fold in a rate at 280 °C), and by far more with bulky ligands, so it's shifted to match a like calculated state where there is one. Every site is taken to cover 0.2 nm², to match the calculated one, to ignore its neighbours and to trap each molecule that strikes it while it's empty. Desorption follows from that by detailed balance. “At once” marks a constant over kT/h, about 10¹³ s⁻¹, where this theory fails and no spread is given. A reaction's rate is how fast an unreacted site is converted for good, if that were its only reaction. A product can fall back until its by-product leaves, or until a further step uses it up, which is assumed to take a second. Only the time that a site spends unreacted is counted, so a rate can exceed that step's. A reaction with no barrier, whose product lies below the bound molecule, is taken straight from the gas, with no wait as that molecule, so its rate is an upper limit. An H atom that splits off an arriving molecule on a metal is assumed not to return. The rate includes the wait for a molecule, so it can't exceed the collisions, and methods that all reach that limit may still differ on the barrier. Tunnelling, other conformers and a weakly bound molecule's free gliding are left out, so the spread isn't the whole error. These are single steps on an ideal face, and not rates of growth.", "celsius": [150, 250, 350], "pressures_Pa": {"precursor": 10}}, "surfaces": {"W(110)": {"is": "bare W(110)", "work_function_eV": {"r²SCAN+rVV10": 4.99}}, "SiO₂": {"is": "amorphous SiO₂ with 4.1 OH per nm²", "note": "This is one patch of 1.5 nm² of one glass, whose sites differ from each other and from other patches'. It has strained small rings, and hollows about 5 Å deep.", "slab's_band_edges_from_the_vacuum_eV": {"r²SCAN+rVV10": {"highest_filled": -8.15, "lowest_empty": -1.93}, "HSE06-D3(BJ)": {"highest_filled": -9.09, "lowest_empty": -1.75}}}}, "precursor_on_the_clean_surfaces": {"W(110)": {"cell": "1.13 nm², 64 atoms before the gas, 3×3 k-points and 510 eV", "whole_molecule": {"held_by": "3 bonds between its N and the face's W", "shortest_distances_Å": {"its N to the face's W": 2.27}, "its_most_stretched_bond": "Si–N, by 9%", "bader_charge_of_the_bound_molecule_e": -0.52, "binding_energy_eV": {"r²SCAN+rVV10": -2.29, "rev-vdW-DF2": -1.9, "optB88-vdW": -1.82, "spread": "0.47 eV (21%)"}, "vibrations": "calculated", "desorption": {"log10_prefactor_per_second_at_250_C": 21.7, "log10_rate_constant_per_second": {"r²SCAN+rVV10": [-4.9, 0.2, 3.6], "rev-vdW-DF2": [-0.2, 4.0, 6.8], "optB88-vdW": [0.7, 4.8, 7.4], "spread": [5.6, 4.6, 3.8]}}}, "fastest_reaction_by_r²SCAN+rVV10_at_250_C": {"equation": "SiH(NMe₂)₃ → Si(NMe₂)₃* + H*", "doubts": ["Some of these results are doubtful; see the notes after them."], "sort": "scission of its Si–H bond", "bader_charge_of_the_gas's_atoms_at_its_end_e": -0.89, "reaction_energy_eV": {"r²SCAN+rVV10": -3.76, "rev-vdW-DF2": -3.26, "optB88-vdW": -3.15, "spread": "0.61 eV (16%)"}, "vibrations": "calculated", "notes_on_the_results": {"doubts": ["No barrier was found on the path to its product, so its rate is an upper limit."]}}, "log10_rate_of_the_fastest_reaction_per_site_per_second": {"r²SCAN+rVV10": [4.3, 4.3, 4.2], "rev-vdW-DF2": [4.3, 4.3, 4.2], "optB88-vdW": [4.3, 4.3, 4.2], "spread": [0.0, 0.0, 0.0]}, "other_reactions": [{"equation": "SiH(NMe₂)₃ → SiH(NMe₂)₂* + NMe₂*", "r²SCAN+rVV10": {"top_eV": -2.09, "reaction_energy_eV": -3.45}}]}, "SiO₂": {"cell": "1.45 nm², 101 atoms before the gas, 1×1 k-points and 540 eV", "whole_molecule": {"held_by": "2 hydrogen bonds between its N and the face's H", "shortest_distances_Å": {"its N to the face's H": 1.69}, "bader_charge_of_the_bound_molecule_e": 0.16, "binding_energy_eV": {"r²SCAN+rVV10": -1.26, "rev-vdW-DF2": -1.2, "optB88-vdW": -1.51, "HSE06-D3(BJ)": -1.34, "ωB97M-V": -1.24, "spread": "0.31 eV (25%)"}, "vibrations": "calculated", "desorption": {"log10_prefactor_per_second_at_250_C": 19.8, "log10_rate_constant_per_second": {"r²SCAN+rVV10": [6.1, 8.7, 10.5], "rev-vdW-DF2": [6.8, 9.3, 11.0], "optB88-vdW": [3.2, 6.4, 8.5], "HSE06-D3(BJ)": [5.2, 8.0, 9.9], "ωB97M-V": [6.4, 9.0, 10.7], "spread": [3.6, 2.9, 2.5]}}}, "fastest_reaction_by_r²SCAN+rVV10_at_250_C": {"equation": "O–H* + SiH(NMe₂)₃ → O–SiH(NMe₂)₂* + HNMe₂", "sort": "exchange of its NMe₂ with the face's O–H", "lengths_at_its_top_Å": {"O–H, parting": 1.69, "H–N, forming": 1.01, "Si–O, forming": 1.83}, "barrier_eV": {"r²SCAN+rVV10": 0.61, "rev-vdW-DF2": 0.65, "optB88-vdW": 0.68, "HSE06-D3(BJ)": 0.72, "ωB97M-V": 0.56, "spread": "0.16 eV (26%)"}, "top_eV": {"r²SCAN+rVV10": -0.66, "rev-vdW-DF2": -0.55, "optB88-vdW": -0.82, "HSE06-D3(BJ)": -0.62, "ωB97M-V": -0.67, "spread": "0.27 eV (41%)"}, "desorption_barrier_of_the_by_product_eV": {"r²SCAN+rVV10": 0.26, "rev-vdW-DF2": 0.21, "optB88-vdW": 0.32, "HSE06-D3(BJ)": 0.24, "ωB97M-V": 0.27, "spread": "0.11 eV (42%)"}, "vibrations": "calculated", "log10_prefactor_per_second_at_250_C": 12.4}, "log10_rate_of_the_fastest_reaction_per_site_per_second": {"r²SCAN+rVV10": [2.6, 1.5, 0.7], "rev-vdW-DF2": [1.4, 0.5, -0.1], "optB88-vdW": [3.4, 3.1, 2.1], "HSE06-D3(BJ)": [2.1, 1.1, 0.4], "ωB97M-V": [2.8, 1.7, 0.8], "spread": [2.0, 2.6, 2.2]}, "other_reactions": [{"equation": "O–H* + SiH(NMe₂)₃ → O–Si(NMe₂)₃* + H₂", "r²SCAN+rVV10": {"top_eV": 0.28, "the_same_with_the_product_settled_to_a_lower_form_which_the_rates_do_not_use_eV": -1.94}}]}}, "comparison": {"about": "These are calculated steps on ideal slabs, and no forecast of whether or where a film grows, even where the methods agree. A rule that we built on such steps called 22 of 50 published cases of selective deposition rightly (44%), where always saying “no selectivity” gets 25. What follows comes from the same states as the rates above. The precursor's uptake is how often an empty site gains it for at least a second. Where the bound molecule stays that long, every collision is assumed to count, less any that a calculated saddle before that state turns back. Otherwise it's the collisions times the chance of its likeliest reaction that leaves its central atom there. It has a range where a product can fall back or carry that atom off, or where the whole molecule, if it ignored its neighbours, would fill most sites but leaves within a second, as the further step that uses that state up takes a second or no time. Where r²SCAN+rVV10 has a by-product leave within that second, its calculated exit is the further step, and gives no range.", "log10_of_the_precursor's_uptake_on_W(110)_over_that_on_SiO₂": {"r²SCAN+rVV10": [1.7, 2.8, 3.5], "rev-vdW-DF2": [2.9, 3.8, 4.4], "optB88-vdW": [0.2, 1.2, 2.2], "spread": [2.7, 2.6, 2.2]}, "at_250_C": "By r²SCAN+rVV10, on W(110) the precursor is taken up by reacting (SiH(NMe₂)₃ → Si(NMe₂)₃* + H*), at about 10^4 s⁻¹. On W(110) DFT didn't search for a barrier on the way to that path's start, so the rate may be too high. On SiO₂ the precursor is taken up by reacting (O–H* + SiH(NMe₂)₃ → O–SiH(NMe₂)₂* + HNMe₂), at about 10^1 s⁻¹. Its calculated uptake is at least tenfold faster on W(110) by all 3 methods. It's over 1 s⁻¹ on both by all 3 methods."}, "run_times": {"about": "Measured hours of all the calculations that this pair draws on, most of which other records share. A card is a GPU.", "programs": ["dft", "dft", "PET-MAD-S 1.6.0", "simple-dftd3 1.7"], "r²SCAN+rVV10": {"core_hours": 274.42}, "rev-vdW-DF2": {"core_hours": 24.76}, "optB88-vdW": {"core_hours": 15.13}, "HSE06-D3(BJ)": {"core_hours": 0.07, "card_hours": 0.06}, "ωB97M-V": {"core_hours": 0.19, "card_hours": 0.11}, "searches, and other runs": {"core_hours": 96.2, "card_hours": 0.07}}}